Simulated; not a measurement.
{"fragment": "Mo((CH3)3CN)2(N(CH3)2)2", "formula": "MoC12H30N4", "covered_by": "H*, 8 in the cell, or 4.6 a nm²", "face": "Mo(110)", "about": "Part of a network of reactions for the thermal atomic layer deposition of Mo on itself. The slab was cut from the crystal at rev-vdW-DF2's lattice (a = 3.149 Å), and is 6.7 Å thick, with its lowest 50% of atoms held. In rev-vdW-DF2's tests of this slab with Cl, CO and an adatom, a finer k-mesh than the energies' moved an energy of adsorption by up to 0.03 eV (1.5%), a wider cell (where the site was the same) by 0.02 eV (0.8%), and more held layers by 0.02 eV (0.9%), where the percentages are of those energies' mean size. ", "method": "Plane-wave PAW DFT in our DFT code. rev-vdW-DF2 made the structures and vibrations, from starts that learned potentials proposed, and r²SCAN+rVV10, optB88-vdW and RPBE are single points on those structures. optB88-vdW is close kin to rev-vdW-DF2, so their agreement shows little. RPBE has no dispersion, so it binds large fragments too weakly, to the slab and to each other. A star marks what is adsorbed. Energies are electronic, with no zero-point energy unless they say so. PET-MAD ran with D3 dispersion. The slab is Mo100, with its lowest 50 atoms held, in a cell of 1.75 nm² by 25 Å, with a dipole correction. Its k-mesh is 2×2 shifted for structures and 3×3 for energies, which are extrapolated from a Gaussian smearing of 0.2 eV. Each energy had a search for lower electronic states. rev-vdW-DF2's also tested for a magnet, and the other methods have spin only where it found one. In a bond or a structure the slab's atoms are marked (s) and the layer's (l), and z is from the slab's highest atom under the layer alone. Atoms count as bonded within 1.22 times the sum of their covalent radii plus 0.1 Å, and hollows of different stacking aren't told apart. Wavenumbers are with the slab held still, so by the reduced mass the stretch of a bond to one of its atoms is too low, by up to about half where that atom is much the lighter. The layer is held still too, so the stretch of a heavy atom's bond to one of its light atoms can be several times too low. The layer's copies are spectators, and whatever the equation names is added to them. Every structure has that same count, which stay whole on the slab but are arranged anew, and its energy is taken against the layer alone, as its own search arranged it, which needn't be the lowest way. What is added can squeeze the spectators into the rest of a small cell, which can cost more than on a wide face at this coverage. Only a metal atom that is added, bare or in a complex, may bond to spectators, and not if one of its ligands is their like. Any other bond to one counts as another species, and so as another step. Whether such a layer would form, or last at a process's temperature, isn't tested here.", "the_layer_alone_in_rev-vdW-DF2": {"copies_by_their_bonds": {"H to 3 Mo": 8}}, "known_errors": ["Against 9 binding energies of H, O and small molecules on Ru, Rh and Ir, derived from measurements, the mean absolute error was 0.33 eV (29% of the mean size) in rev-vdW-DF2, 0.49 (43%) in r²SCAN+rVV10, 0.33 (29%) in optB88-vdW and 0.29 (25%) in RPBE. In rev-vdW-DF2, all of them were too strong. RPBE's error is mostly that of NH₃ and two alkanes, which it binds too weakly or not at all. In rev-vdW-DF2, 7 differences between them of over 0.2 eV (0.61 on average) were 25% off, and 100% had the right sign. So rev-vdW-DF2 missed our pass mark (0.2 eV and 25%, with differences under 50% off and 85% right in sign). Trends between faces are barely tested. No measured case had a halogen, a precursor or a large ligand, or was on Mo or a compound.", "In all 26 whole reactions that were checked against tabulated enthalpies (of metal halides, carbonyls and RuO₄), all four methods put the way from the gaseous precursor to the film too far uphill, by a mean 1.6 to 1.9 eV a molecule (47% to 57% of the mean size). Their spread doesn't show this error, and how it's shared among the steps is unknown.", "That check is of clean faces. Among spectators only two values were checked, water's binding among O on Ru and CO's barrier to burning among O on Rh (with 0.44 of a layer, against the measured 0.5), and the mean absolute error was 0.18 eV (20% of the mean size) in rev-vdW-DF2, 0.33 (37%) in r²SCAN+rVV10, 0.18 (21%) in optB88-vdW and 0.27 (30%) in RPBE. These are too few for a pass.", "A lower arrangement may exist. A fragment that is no step's reactant has seldom had such a start.", "Of 161 random states and tops on covered faces, a search twice as long from another seed found one lower by over 0.1 eV for 29 (18%), by 1.12 eV at most, and only a higher one for 25. It found one for 1 of the 2 that had none.", "In 14 random cases with no spin in the narrower cells, VASP's r²SCAN+rVV10 gave the saddles' heights over their two ends within 0.008 eV of this program's on average (1.0% of their mean size), and 0.04 eV at worst."], "search": "The learned potential PET-MAD relaxed 56 starts, and then 32 changes to the lowest. The starts brought the free molecule down onto the layer or into a hole in it, or took its poses from the clean face, so a lower form may lie behind a barrier. Some were set aside, as it broke up (1 start). Another learned potential relaxed the lowest again. DFT relaxed 3 of the proposed structures.", "reaction": "Mo((CH3)3CN)2(N(CH3)2)2(g) → Mo((CH3)3CN)2(N(CH3)2)2*", "its_energy_eV": {"covered": {"rev-vdW-DF2": -4.6, "r²SCAN+rVV10": -5.23, "optB88-vdW": -4.62, "RPBE": -0.33, "range": "4.90 eV, 133% of their mean size (0.63 eV without RPBE)", "signs": "agree"}, "clean": {"rev-vdW-DF2": -4.68, "r²SCAN+rVV10": -5.28, "optB88-vdW": -4.69, "RPBE": -0.43}}, "rise_from_the_clean_face_eV": {"rev-vdW-DF2": 0.08, "r²SCAN+rVV10": 0.04, "optB88-vdW": 0.07, "RPBE": 0.11, "range": "0.07 eV, of values near zero (0.04 eV without RPBE)", "signs": "agree"}, "entrance": "PET-MAD pressed the molecule through the layer onto the slab and lifted it off in several ways, and DFT relaxed only the highest point of the lowest one or two, with the height of its centre held and springs that keep its bonds from stretching far, which can raise it. A point whose layer then moved by over 0.8 Å is passed over, so the easiest way in may be lower. It lay 3.0 Å from the slab, and at -0.63 eV against the free molecule in rev-vdW-DF2. So no clear barrier over the gas was seen, but the potential may hide one further in.", "in_rev-vdW-DF2": {"bonded": "Mo to 4 Mo; N to 1 Mo (×4)", "bonded_on_the_clean_face": "Mo to 4 Mo; N to 1 Mo (×4)", "bonds_to_the_slab_Å": {"Mo1–Mo(s)": [2.67, 2.67, 2.81, 2.82], "N15–Mo(s)": [1.98], "N29–Mo(s)": [1.97], "N34–Mo(s)": [2.21], "N43–Mo(s)": [2.21]}, "own_bonds_Å": {"C2–C6": 1.54, "C6–C7": 1.54, "C6–C11": 1.54, "Mo1–N15": 2.07, "C6–N15": 1.49, "C16–C20": 1.54, "C20–C21": 1.54, "C20–C25": 1.54, "Mo1–N29": 2.07, "C20–N29": 1.49, "Mo1–N34": 2.19, "C30–N34": 1.46, "N34–C35": 1.46, "Mo1–N43": 2.19, "C39–N43": 1.46, "N43–C44": 1.46}, "bader_charge_e": -1.53, "bader_charges_e": {"Mo1": 1.2, "C2": 0.02, "C6": 0.35, "C7": 0.01, "C11": 0.02, "N15": -1.12, "C16": 0.02, "C20": 0.35, "C21": 0.02, "C25": 0.01, "N29": -1.12, "C30": 0.28, "N34": -1.1, "C35": 0.28, "C39": 0.28, "N43": -1.1, "C44": 0.27}, "work_function_eV": {"the_layer_alone": 4.85, "with_it": 3.58}, "wavenumbers_cm-1": "62 66 69 70 87 95 106 121 132 140 170 179 185 187 192 197 201 203 215 237 244 246 256 261 263 271 273 280 285 294 295 334 336 337 344 361 365 403 406 426 432 495 496 511 513 527 532 534 554 764 770 882 883 884 888 906 907 909 928 928 936 987 994 999 1000 1000 1001 1056 1056 1103 1103 1116 1117 1136 1140 1164 1165 1169 1172 1188 1190 1317 1325 1326 1330 1351 1352 1354 1359 1374 1375 1388 1390 1397 1403 1405 1406 1409 1415 1417 1423 1427 1435 1438 1438 1440 1448 1460 1473 1474 1482 2784 2792 2817 2817 2848 2857 2861 2868 2873 2874 2882 2884 2884 2888 2912 2915 2925 2927 2975 2982 2986 2986 2991 2992 2996 2998 3062 3063 3063 3068", "to_the_nearest_spectators_Å": ["H18–H(l) 2.29", "H24–H(l) 2.30", "H4–H(l) 2.48"], "structure_Å": "Mo1 0.00 0.00 2.11; C2 -2.46 3.25 3.49; H3 -3.12 3.59 4.30; H4 -2.90 3.62 2.54; H5 -1.49 3.73 3.63; C6 -2.41 1.71 3.47; C7 -1.70 1.20 4.73; H8 -1.70 0.10 4.77; H9 -2.20 1.57 5.64; H10 -0.65 1.55 4.76; C11 -3.89 1.27 3.48; H12 -4.02 0.19 3.60; H13 -4.39 1.59 2.55; H14 -4.41 1.77 4.31; N15 -1.68 1.19 2.27; C16 3.83 -1.22 3.59; H17 3.94 -0.14 3.76; H18 4.35 -1.48 2.66; H19 4.35 -1.74 4.41; C20 2.36 -1.68 3.53; C21 2.41 -3.22 3.59; H22 1.43 -3.67 3.77; H23 3.07 -3.53 4.42; H24 2.83 -3.62 2.66; C25 1.60 -1.13 4.75; H26 2.07 -1.46 5.69; H27 0.56 -1.48 4.75; H28 1.60 -0.03 4.75; N29 1.68 -1.19 2.30; C30 0.75 3.06 2.62; H31 0.64 3.09 3.72; H32 -0.25 3.25 2.19; H33 1.44 3.89 2.35; N34 1.28 1.78 2.15; C35 2.66 1.72 2.60; H36 2.75 1.68 3.70; H37 3.22 2.63 2.28; H38 3.16 0.82 2.20; C39 -0.76 -3.08 2.61; H40 0.26 -3.26 2.21; H41 -1.44 -3.90 2.31; H42 -0.68 -3.13 3.72; N43 -1.27 -1.79 2.15; C44 -2.65 -1.71 2.61; H45 -2.73 -1.61 3.72; H46 -3.15 -0.82 2.18; H47 -3.21 -2.63 2.34; Mo(s) -1.75 1.24 0.30; Mo(s) -0.94 -1.36 0.01; Mo(s) 0.97 1.33 0.01; Mo(s) 1.79 -1.27 0.33; H(l) 5.83 -2.19 1.06; H(l) 4.02 -4.77 1.06; H(l) -2.30 5.53 1.07"}, "run_times": ["a search for a fragment's layers with the learned potential PET-MAD (142 atoms): 2,122 s on 16 vCPUs (AMD EPYC).", "anneals by molecular dynamics, and relaxations with a learned potential, and not DFT (108 atoms): 107 s on one shared H100.", "relaxations with a learned potential, and not DFT, 2 runs (108 to 155 atoms): 2 s each on one shared H100.", "rev-vdW-DF2 relaxation of a slab in our DFT code, 7 runs (108 to 155 atoms): 71 to 590 s each on 16 vCPUs (AMD EPYC).", "rev-vdW-DF2 single point on a slab in our DFT code, with a search for lower electronic states, 4 runs (108 to 155 atoms): 48 to 728 s each on 16 vCPUs (AMD EPYC).", "a search for a fragment's poses with the learned potential PET-MAD (147 atoms): 1,526 s on 16 vCPUs (AMD EPYC).", "a search for a fragment's poses among spectators with the learned potential PET-MAD, 2 runs (155 atoms): 1,338 to 1,655 s each on 16 vCPUs (AMD EPYC).", "a run of our DFT code that needed more memory, 3 runs (108 to 155 atoms): 166 to 444 s each on 16 vCPUs (AMD EPYC).", "rev-vdW-DF2 single point on a slab in our DFT code, with a search for lower electronic states, 3 runs (108 to 155 atoms): 205 to 303 s each on 32 vCPUs (AMD EPYC).", "r²SCAN+rVV10 single point on a slab in our DFT code, with a search for lower electronic states, 4 runs (108 to 155 atoms): 216 to 368 s each on 16 vCPUs (AMD EPYC).", "optB88-vdW single point on a slab in our DFT code, with a search for lower electronic states, 4 runs (108 to 155 atoms): 85 to 126 s each on 16 vCPUs (AMD EPYC).", "RPBE single point on a slab in our DFT code, with a search for lower electronic states, 4 runs (108 to 155 atoms): 67 to 111 s each on 16 vCPUs (AMD EPYC).", "rev-vdW-DF2 force constants of an adsorbate by finite differences in our DFT code, 8 runs (155 atoms): 1,102 to 1,874 s each on 16 vCPUs (AMD EPYC).", "rev-vdW-DF2 relaxation with a molecule's height held in our DFT code, with the learned potential PET-MAD choosing the steps, 2 runs (155 atoms): 429 to 774 s each on 16 vCPUs (AMD EPYC)."]}